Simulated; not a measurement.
{"formula": "BiNi9TeS8", "space_group": "P4/mmm", "property": "band gap", "method": {"name": "HSE06, without phonons or spin–orbit coupling", "program": "dft", "known_error": "In our tests HSE06 left no gap in two magnets that are measured to have one of about 1 eV or more."}, "notes": ["The calculation keeps the crystal's symmetry, so it could miss a gap that needs orbitals or charges to order, or atoms to pair."], "caution": "Some of these results are doubtful; see the notes after them.", "structure": {"cell": {"a": 7.277, "c": 5.411}, "sites": [["Bi", "1a", 0, 0, 0], ["Ni", "1b", 0, 0, 0.5], ["Ni", "8t", 0.1779, 0.5, 0.2506], ["Te", "1d", 0.5, 0.5, 0.5], ["S", "4j", 0.2711, 0.2711, 0], ["S", "4m", 0.3136, 0, 0.5]], "relaxed_in": "r²SCAN", "starting_structure": "a calculated one from the Materials Project"}, "values": {"band_gap_eV": 0.0, "sizes_of_the_largest_moments_within_atomic_spheres_μB": {"Ni": 1.08}}, "ground_state": {"method": "r²SCAN", "program": "dft", "energy_above_hull_meV_per_atom": 42, "band_gap_eV": 0.0, "band_gap_with_spin_orbit_eV": 0.0, "magnetic_order": "antiferromagnetic", "kind_of_order_is_decided_in_this_method": false}, "notes_on_the_results": {"notes": ["HSE06's run for the gap ends with other moments than the ground state's: the net moment per formula unit goes from 0.00 to 0.42 μB and the moment on one Ni goes from 0.00 to 0.64 μB.", "The remaining notes are on the crystal's structure and ground state.", "The magnetic order is undecided, since the lowest states are too close to rank with confidence. DFT often gives a metal weak moments that the real one lacks, so this one's may not be real."]}, "run_times": {"this_property": ["HSE06 single point with band energies, 2 runs (19 atoms, 54 k-points, bands at 9 k-points, spin-polarised): 12 to 43 min each on 16 vCPUs (AMD EPYC).", "PBEsol+U single point, 2 runs (19 atoms, 8 k-points, spin-polarised): 17 s each on 4 vCPUs (AMD EPYC).", "PBEsol+U search for the lowest filling of the orbitals (19 atoms, 8 k-points, spin-polarised, light settings): 31 s on 4 vCPUs (AMD EPYC).", "Together these used 15 vCPU-hours."]}}